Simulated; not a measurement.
{"material": "amorphous Nb₀.₈Y₀.₂O₂.₃ on monolayer WSe₂", "family": "amorphous insulators on monolayer channels", "design": {"channel": "WSe2", "host": "Nb", "guest": "Y", "share": 0.2, "nitrogen": 0}, "what": "one periodic stack of amorphous Nb₀.₈Y₀.₂O₂.₃ and monolayer WSe₂, with two interfaces", "formula": "Nb29W12Y7H8O87Se24", "method": "A stack is periodic, with one perfect trigonal prismatic sheet of 12 formula units between the two faces of a film of the insulator. The film was melted and quenched alone by the learned potential PET-MAD, with every mass set to 25 u, and four hydrogens on each face, which extra anions balance (two H₂O in an oxide). Restraints kept it within 21 Å, the anions apart, and each hydrogen on an anion near its face. That potential, with D3's dispersion, laid the sheet on the film and set the stack's height. Then r²SCAN+rVV10 relaxed its atoms for up to about eight steps at Γ, and r²SCAN at one other k-point lined up the sheet and the film's middle by the potentials at their atoms. The insulator's edges are medians over 6 cells of the glass alone, which PET-MAD quenched and r²SCAN relaxed. They are from PBE0 with 1/ε∞ of exact exchange, in one snapshot of PET-MAD's zero-point and 300 K vibrations. The sheet is cut from the 2H crystal, as r²SCAN+rVV10 relaxes that. Its edges are the free sheet's in HSE06, each moved as spin–orbit coupling moves r²SCAN's. The code is our DFT code, but for the crystal, the spin–orbit shifts and the glass's ε∞, which are VASP's.", "check_against_measurements": {"summary": "This method failed its check, against 20 barriers for holes by photoemission on MoS₂ and WS₂ of one or more layers. A change of insulator was 1.31 eV off (root mean square), where 0.5 was allowed and predicting no change gives 1.28. The values were 1.0 eV off, and the worst, one each of TiO₂ and ZnO, 2.5 eV. Three changes of channel on silica were 0.95 eV off, against 0.57. Six conduction edges by internal photoemission were from 0.4 eV too low to 1.4 eV too high. These figures are from before hydrogen was tethered to the anions in the melt. The channel's gap, which the barrier for electrons subtracts, is unchecked, as are the density, the permittivity and the bonds.", "properties": {}}, "caveats": ["The barriers rest on the dipoles of the film's faces, which the potential and the assumed amount of hydrogen set, and the standard errors leave that out. The potential feels no long-range field, and nothing keeps a film unpolarised. So a stack's barriers are for the film's middle, between faces whose own can differ by 2 eV. An insulator that is grown on a sheet may meet it quite differently, and its screening of the sheet's gap isn't included.", "A stack has a gap if r²SCAN gives it over 0.3 eV at its one k-point. The others are averaged in, and the mean is unsound if they are the majority.", "By our own rule, a cell is partly crystallised if its cations' strongest Bragg peak is over half a perfect crystal's. Glassy ones have 0.15 to 0.4 of it, and some lie between.", "The hybrid's gaps of these glasses can miss those of real films by about 2 eV either way. Silica's is 9.9 eV against a measured 8.9 (Afanas'ev and Stesmans, 2000).", "The quick quench leaves defects in some films, such as molecules of water, or silicon with under four anions."], "this_stack": {"electron_barrier_ev": -0.01, "hole_barrier_ev": 3.55, "r2scan_gap_at_one_k_point_ev": 1.515}, "mean_of_all_stacks": {"electron_barrier_ev": -0.048, "hole_barrier_ev": 3.588, "percent_with_a_gap": 100.0}, "partly_crystallised": false, "strongest_bragg_peak_of_the_cations": 0.271, "closest_pair_across_without_hydrogen": {"atoms": "Se–O", "angstrom": 2.95}, "hydrogens_on_no_anion": 0, "oxygens_with_two_or_more_hydrogens": 1, "quench_ps": 14.7, "structure_from_learned_potential": {"lattice_angstrom": [[11.424, 0.0, 0.0], [-5.712, 9.894, 0.0], [0.0, 0.0, 26.057]], "sites_fractional": [["W", 0.1448, 0.6739, 0.0731], ["Se", 0.8136, 0.3423, 0.009], ["Se", 0.813, 0.3417, 0.1374], ["W", 0.3127, 0.0092, 0.0731], ["Se", 0.9788, 0.6745, 0.0092], ["Se", 0.9787, 0.6751, 0.137], ["W", 0.1467, 0.1756, 0.0728], ["Se", 0.8113, 0.8393, 0.0093], ["Se", 0.8126, 0.842, 0.1364], ["W", 0.3125, 0.5086, 0.0734], ["Se", 0.981, 0.1769, 0.0091], ["Se", 0.98, 0.1749, 0.1365], ["W", 0.4792, 0.842, 0.0732], ["Se", 0.1465, 0.5086, 0.0092], ["Se", 0.1459, 0.5082, 0.1372], ["W", 0.4801, 0.3423, 0.0731], ["Se", 0.1458, 0.0081, 0.0093], ["Se", 0.1456, 0.0084, 0.1366], ["W", 0.6456, 0.6744, 0.0733], ["Se", 0.3138, 0.3428, 0.0092], ["Se", 0.3129, 0.3415, 0.1368], ["W", 0.8148, 0.0085, 0.0721], ["Se", 0.4791, 0.6763, 0.0103], ["Se", 0.4795, 0.6757, 0.1372], ["W", 0.6471, 0.1767, 0.0729], ["Se", 0.3122, 0.8418, 0.0096], ["Se", 0.3115, 0.8414, 0.1364], ["W", 0.8125, 0.5079, 0.0733], ["Se", 0.4797, 0.1754, 0.0092], ["Se", 0.4799, 0.1755, 0.1366], ["W", 0.9787, 0.8412, 0.0729], ["Se", 0.6464, 0.5086, 0.0091], ["Se", 0.646, 0.5083, 0.1372], ["W", 0.9798, 0.3424, 0.0732], ["Se", 0.6462, 0.0088, 0.0092], ["Se", 0.6498, 0.0095, 0.1351], ["O", 0.0827, 0.6531, 0.8856], ["O", 0.3513, 0.5648, 0.83], ["O", 0.7775, 0.9384, 0.7374], ["O", 0.5189, 0.3095, 0.452], ["O", 0.9796, 0.6077, 0.4282], ["O", 0.1231, 0.4642, 0.4242], ["O", 0.5595, 0.254, 0.608], ["Nb", 0.51, 0.9364, 0.3195], ["O", 0.3996, 0.3263, 0.2961], ["Nb", 0.4869, 0.7309, 0.8646], ["Nb", 0.996, 0.912, 0.53], ["O", 0.4675, 0.7897, 0.7019], ["O", 0.9387, 0.4177, 0.6109], ["Nb", 0.9518, 0.4203, 0.6835], ["Nb", 0.6775, 0.778, 0.5139], ["O", 0.0005, 0.0105, 0.8012], ["O", 0.1153, 0.3226, 0.7945], ["Y", 0.2657, 0.7843, 0.7008], ["Nb", 0.7609, 0.3339, 0.7864], ["O", 0.258, 0.9153, 0.6348], ["O", 0.521, 0.7177, 0.5596], ["O", 0.5013, 0.9891, 0.2372], ["Nb", 0.9598, 0.5729, 0.5693], ["Nb", 0.2953, 0.4178, 0.7848], ["O", 0.9445, 0.9971, 0.913], ["O", 0.5585, 0.8059, 0.7989], ["Nb", 0.6203, 0.7769, 0.7354], ["O", 0.1852, 0.0484, 0.2812], ["O", 0.773, 0.7056, 0.7341], ["Y", 0.4252, 0.0409, 0.5837], ["O", 0.2686, 0.1379, 0.3867], ["Y", 0.7614, 0.5622, 0.4438], ["Y", 0.2969, 0.6471, 0.381], ["O", 0.3634, 0.7818, 0.8855], ["O", 0.2976, 0.9833, 0.8456], ["Nb", 0.5112, 0.5002, 0.3296], ["O", 0.3855, 0.4119, 0.6199], ["O", 0.2509, 0.8027, 0.4338], ["Nb", 0.2256, 0.8004, 0.8432], ["O", 0.5037, 0.3215, 0.7175], ["O", 0.0977, 0.5751, 0.3425], ["O", 0.2572, 0.4747, 0.5319], ["O", 0.1254, 0.6182, 0.521], ["O", 0.5675, 0.9699, 0.6142], ["O", 0.9026, 0.3137, 0.3249], ["O", 0.888, 0.2297, 0.4115], ["O", 0.6598, 0.5443, 0.3684], ["Nb", 0.0925, 0.7632, 0.4683], ["O", 0.0302, 0.9309, 0.6109], ["O", 0.4241, 0.0576, 0.4372], ["O", 0.791, 0.9901, 0.3994], ["O", 0.5193, 0.6064, 0.9044], ["O", 0.657, 0.5215, 0.6596], ["O", 0.3505, 0.3001, 0.8062], ["Nb", 0.8027, 0.0769, 0.4593], ["O", 0.0929, 0.5801, 0.702], ["O", 0.5728, 0.6379, 0.2775], ["Nb", 0.1627, 0.9968, 0.6669], ["O", 0.056, 0.7746, 0.5442], ["O", 0.856, 0.9555, 0.4991], ["O", 0.6275, 0.6389, 0.4725], ["Nb", 0.5018, 0.351, 0.6434], ["O", 0.3001, 0.1795, 0.6456], ["O", 0.6424, 0.1124, 0.3638], ["O", 0.3869, 0.88, 0.5266], ["Nb", 0.0033, 0.9544, 0.3058], ["O", 0.6907, 0.9971, 0.2951], ["O", 0.0952, 0.1003, 0.5386], ["O", 0.8791, 0.834, 0.2557], ["O", 0.1175, 0.2894, 0.5964], ["O", 0.2457, 0.272, 0.4704], ["Nb", 0.2065, 0.3, 0.6569], ["O", 0.0496, 0.7789, 0.8078], ["O", 0.8027, 0.7836, 0.8316], ["O", 0.533, 0.2574, 0.3521], ["Nb", 0.8338, 0.9521, 0.8624], ["O", 0.1051, 0.1329, 0.6964], ["O", 0.9934, 0.8662, 0.3607], ["O", 0.3814, 0.6986, 0.4684], ["O", 0.8456, 0.2691, 0.7394], ["O", 0.5288, 0.5734, 0.7535], ["O", 0.3884, 0.0067, 0.3184], ["O", 0.9156, 0.7702, 0.4711], ["O", 0.8042, 0.4512, 0.7218], ["O", 0.2744, 0.761, 0.783], ["O", 0.8013, 0.7757, 0.5636], ["O", 0.6575, 0.8729, 0.8932], ["Nb", 0.3441, 0.1491, 0.3252], ["O", 0.845, 0.1168, 0.8309], ["Nb", 0.3359, 0.1698, 0.4652], ["Nb", 0.4622, 0.9181, 0.4588], ["O", 0.3599, 0.1418, 0.5313], ["O", 0.7775, 0.3835, 0.4129], ["Y", 0.9564, 0.154, 0.7498], ["O", 0.6489, 0.1122, 0.465], ["O", 0.4805, 0.8617, 0.3907], ["O", 0.5974, 0.1847, 0.7949], ["O", 0.6865, 0.4567, 0.8015], ["O", 0.0389, 0.3165, 0.6843], ["O", 0.3203, 0.7024, 0.6122], ["O", 0.2685, 0.9879, 0.7267], ["O", 0.0068, 0.8651, 0.7074], ["O", 0.9324, 0.6389, 0.6288], ["Y", 0.839, 0.7542, 0.647], ["Nb", 0.8286, 0.1336, 0.3421], ["Nb", 0.3059, 0.6519, 0.5327], ["O", 0.8184, 0.5136, 0.5277], ["O", 0.4083, 0.7583, 0.3031], ["Y", 0.3866, 0.138, 0.7846], ["Nb", 0.5104, 0.7956, 0.6262], ["O", 0.397, 0.5273, 0.3677], ["O", 0.8743, 0.3779, 0.845], ["Nb", 0.9834, 0.4483, 0.3871], ["Nb", 0.6492, 0.5068, 0.7385], ["Nb", 0.9418, 0.8355, 0.78], ["O", 0.9655, 0.0967, 0.3184], ["O", 0.2903, 0.4281, 0.7109], ["O", 0.6465, 0.7643, 0.6575], ["O", 0.6241, 0.9015, 0.4839], ["Nb", 0.6095, 0.2277, 0.4094], ["O", 0.1493, 0.9595, 0.4762], ["Nb", 0.1288, 0.2765, 0.5224], ["O", 0.957, 0.2235, 0.5018], ["H", 0.5252, 0.6891, 0.2765], ["H", 0.7869, 0.7624, 0.2612], ["H", 0.5646, 0.9782, 0.2156], ["H", 0.4126, 0.9344, 0.222], ["H", 0.9545, 0.4615, 0.8555], ["H", 0.4641, 0.5122, 0.896], ["H", 0.0003, 0.6558, 0.8896], ["H", 0.8825, 0.2013, 0.8498]]}, "structure_after_r2scan": {"lattice_angstrom": [[11.424, 0.0, 0.0], [-5.712, 9.894, 0.0], [0.0, 0.0, 26.057]], "sites_fractional": [["W", 0.1399, 0.7193, 0.0729], ["Se", 0.8079, 0.3879, 0.0085], ["Se", 0.8078, 0.387, 0.137], ["W", 0.3073, 0.0546, 0.0731], ["Se", 0.9737, 0.7202, 0.0088], ["Se", 0.9741, 0.7205, 0.1372], ["W", 0.1412, 0.2206, 0.0728], ["Se", 0.8052, 0.8836, 0.0094], ["Se", 0.8081, 0.8881, 0.1372], ["W", 0.3074, 0.5542, 0.0735], ["Se", 0.9752, 0.2207, 0.0081], ["Se", 0.9745, 0.2201, 0.1367], ["W", 0.474, 0.8876, 0.0733], ["Se", 0.1415, 0.5534, 0.0088], ["Se", 0.1396, 0.5528, 0.1372], ["W", 0.4744, 0.3871, 0.0735], ["Se", 0.1409, 0.0537, 0.0088], ["Se", 0.1403, 0.0542, 0.1372], ["W", 0.6401, 0.72, 0.0739], ["Se", 0.3085, 0.3882, 0.0093], ["Se", 0.3073, 0.3868, 0.1374], ["W", 0.8094, 0.0536, 0.072], ["Se", 0.4742, 0.7221, 0.0101], ["Se", 0.4736, 0.7209, 0.1381], ["W", 0.6411, 0.2218, 0.0725], ["Se", 0.3071, 0.8873, 0.009], ["Se", 0.3055, 0.8865, 0.1365], ["W", 0.8076, 0.5536, 0.0733], ["Se", 0.4736, 0.221, 0.0088], ["Se", 0.4745, 0.2203, 0.1374], ["W", 0.974, 0.8871, 0.073], ["Se", 0.641, 0.5541, 0.0096], ["Se", 0.6412, 0.5533, 0.1378], ["W", 0.9741, 0.3866, 0.0727], ["Se", 0.6408, 0.0538, 0.0085], ["Se", 0.6451, 0.0561, 0.1351], ["O", 0.0782, 0.6364, 0.8831], ["O", 0.3646, 0.5581, 0.8292], ["O", 0.7898, 0.9243, 0.7394], ["O", 0.5119, 0.2899, 0.4512], ["O", 0.993, 0.6041, 0.4277], ["O", 0.1262, 0.4511, 0.4284], ["O", 0.5679, 0.2394, 0.61], ["Nb", 0.5079, 0.922, 0.3196], ["O", 0.3503, 0.2672, 0.2911], ["Nb", 0.4889, 0.7239, 0.8671], ["Nb", 0.0014, 0.9013, 0.5308], ["O", 0.4755, 0.7816, 0.7026], ["O", 0.9536, 0.4088, 0.6098], ["Nb", 0.9608, 0.412, 0.6821], ["Nb", 0.684, 0.7739, 0.5125], ["O", 0.0081, 0.0041, 0.801], ["O", 0.1272, 0.3182, 0.7924], ["Y", 0.2733, 0.7753, 0.7021], ["Nb", 0.7666, 0.3191, 0.785], ["O", 0.2637, 0.9052, 0.6359], ["O", 0.5274, 0.7077, 0.5601], ["O", 0.4931, 0.9698, 0.2385], ["Nb", 0.9726, 0.5671, 0.5705], ["Nb", 0.3081, 0.4124, 0.7838], ["O", 0.9459, 0.9896, 0.911], ["O", 0.563, 0.7944, 0.799], ["Nb", 0.6268, 0.7649, 0.7375], ["O", 0.1395, 0.9749, 0.2949], ["O", 0.7792, 0.6916, 0.7336], ["Y", 0.4313, 0.0283, 0.5845], ["O", 0.2529, 0.1154, 0.3901], ["Y", 0.7961, 0.6056, 0.4203], ["Y", 0.3082, 0.6276, 0.3835], ["O", 0.3642, 0.7735, 0.8853], ["O", 0.2979, 0.9692, 0.8456], ["Nb", 0.4873, 0.4426, 0.3263], ["O", 0.3908, 0.3984, 0.6173], ["O", 0.2607, 0.7888, 0.433], ["Nb", 0.2223, 0.7863, 0.8431], ["O", 0.5089, 0.3112, 0.7166], ["O", 0.1095, 0.5585, 0.3445], ["O", 0.2574, 0.467, 0.5347], ["O", 0.1383, 0.6165, 0.5204], ["O", 0.5779, 0.9614, 0.6139], ["O", 0.9126, 0.3018, 0.3257], ["O", 0.883, 0.2261, 0.4129], ["O", 0.6516, 0.5271, 0.3579], ["Nb", 0.1092, 0.7522, 0.4716], ["O", 0.0369, 0.9256, 0.6108], ["O", 0.4247, 0.0474, 0.4338], ["O", 0.7814, 0.9839, 0.4024], ["O", 0.5087, 0.5999, 0.9112], ["O", 0.6623, 0.5102, 0.6587], ["O", 0.3599, 0.2926, 0.8052], ["Nb", 0.8025, 0.0753, 0.4622], ["O", 0.1019, 0.5712, 0.7012], ["O", 0.5366, 0.5691, 0.2702], ["Nb", 0.169, 0.9878, 0.6677], ["O", 0.0681, 0.771, 0.547], ["O", 0.858, 0.9463, 0.4986], ["O", 0.6539, 0.6527, 0.4647], ["Nb", 0.5081, 0.339, 0.6424], ["O", 0.3091, 0.1704, 0.6465], ["O", 0.639, 0.1117, 0.3616], ["O", 0.3869, 0.8692, 0.5251], ["Nb", 0.9565, 0.9022, 0.3127], ["O", 0.6885, 0.9877, 0.2961], ["O", 0.1002, 0.0881, 0.5328], ["O", 0.8366, 0.7976, 0.2602], ["O", 0.1217, 0.2673, 0.5954], ["O", 0.2579, 0.2699, 0.4721], ["Nb", 0.215, 0.2913, 0.6565], ["O", 0.0538, 0.7723, 0.8048], ["O", 0.8034, 0.7756, 0.8301], ["O", 0.5116, 0.2579, 0.3506], ["Nb", 0.8359, 0.9457, 0.8608], ["O", 0.1167, 0.1262, 0.6974], ["O", 0.9131, 0.794, 0.3669], ["O", 0.3963, 0.6883, 0.4695], ["O", 0.8523, 0.2587, 0.7362], ["O", 0.5373, 0.5633, 0.7538], ["O", 0.384, 0.9899, 0.3209], ["O", 0.9398, 0.7744, 0.4716], ["O", 0.8112, 0.4415, 0.7218], ["O", 0.2747, 0.7446, 0.7841], ["O", 0.8071, 0.7691, 0.5626], ["O", 0.6599, 0.8681, 0.8921], ["Nb", 0.3111, 0.1088, 0.3267], ["O", 0.8514, 0.1127, 0.8289], ["Nb", 0.33, 0.1485, 0.4675], ["Nb", 0.4693, 0.9164, 0.4574], ["O", 0.3695, 0.135, 0.5336], ["O", 0.7765, 0.3895, 0.4045], ["Y", 0.9659, 0.1471, 0.7498], ["O", 0.6484, 0.1107, 0.4638], ["O", 0.4924, 0.8544, 0.3922], ["O", 0.6026, 0.1692, 0.7916], ["O", 0.6892, 0.4393, 0.8006], ["O", 0.0509, 0.3097, 0.6831], ["O", 0.3302, 0.6962, 0.6128], ["O", 0.2743, 0.9788, 0.7273], ["O", 0.011, 0.8587, 0.7066], ["O", 0.9408, 0.628, 0.6313], ["Y", 0.8447, 0.7426, 0.6464], ["Nb", 0.824, 0.1232, 0.3442], ["Nb", 0.3201, 0.6483, 0.5335], ["O", 0.8355, 0.5121, 0.5294], ["O", 0.4092, 0.7423, 0.3069], ["Y", 0.3916, 0.1259, 0.7863], ["Nb", 0.5203, 0.7877, 0.6276], ["O", 0.3846, 0.4868, 0.364], ["O", 0.8807, 0.3684, 0.8433], ["Nb", 0.9899, 0.4387, 0.3894], ["Nb", 0.657, 0.4933, 0.7377], ["Nb", 0.9439, 0.8288, 0.7792], ["O", 0.9479, 0.061, 0.3236], ["O", 0.303, 0.422, 0.7093], ["O", 0.6549, 0.756, 0.6584], ["O", 0.6302, 0.9053, 0.4895], ["Nb", 0.6078, 0.2336, 0.4048], ["O", 0.1724, 0.9493, 0.477], ["Nb", 0.1366, 0.2712, 0.5217], ["O", 0.9627, 0.2157, 0.5022], ["H", 0.4912, 0.622, 0.2682], ["H", 0.7477, 0.7169, 0.2628], ["H", 0.562, 0.9784, 0.2143], ["H", 0.4071, 0.9283, 0.2204], ["H", 0.9527, 0.4576, 0.8549], ["H", 0.4588, 0.5051, 0.9026], ["H", 0.018, 0.6477, 0.9058], ["H", 0.8885, 0.1963, 0.8484]]}, "definitions": "The barrier for holes is the channel's valence edge less the insulator's, and that for electrons is the insulator's conduction edge less the channel's. By our own rule, the glass's valence edge passes over one filled level for every 20 anions, which in oxides usually puts it 0.2 to 0.7 eV under the highest, and with nitrogen can put it further. Its conduction edge passes over up to as many empty levels that are spread over fewer than ten atoms.", "run_times": ["r²SCAN and HSE06 on the channel in our DFT code, 2 runs (3 to 12 atoms): 24 to 45 s each on 16 vCPUs (AMD EPYC, Intel Xeon).", "melt, quench and vibrations of the glass with PET-MAD, 6 runs (99 atoms): 2,454 to 2,585 s each on 4 vCPUs (AMD EPYC).", "r²SCAN relaxation of the glass in our DFT code, 6 runs (99 atoms): 217 to 1,347 s each on 16 vCPUs (AMD EPYC, Intel Xeon).", "levels of the glass in our DFT code, once with HSE06 and twice with dielectric-dependent PBE0, 6 runs (99 atoms): 314 to 1,065 s each on 16 vCPUs (AMD EPYC, Intel Xeon).", "melt and quench of the film with PET-MAD, 16 runs (131 atoms): 2,088 to 4,476 s each on 4 vCPUs (AMD EPYC).", "relaxation of the sheet on the film with PET-MAD and D3, 16 runs (167 atoms): 264 to 765 s each on 4 vCPUs (AMD EPYC, Intel Xeon).", "r²SCAN+rVV10 relaxation of the stack in our DFT code, 16 runs (167 atoms): 78 to 166 s each on 16 vCPUs (AMD EPYC)."]}